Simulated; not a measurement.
{"formula": "Gd3InN", "space_group": "Pm-3m", "property": "magnetic ground state among collinear orders", "method": {"name": "r²SCAN", "program": "dft", "known_error": "On compounds whose moments are Gd's in our tests, it told rightly whether a magnet has a net moment or is an antiferromagnet in 74 of 88, and gave a net moment to 14 of the 68 antiferromagnets. Its competing phases and elements may have used one too. Put on one zero, their energies agreed within 0.13 meV per atom in nine of ten, but about one magnetic run in fifty ended in another state."}, "notes": ["The moments are spins alone, and a site's is that within a sphere whose radius is about 0.4 of its atom's shortest bond.", "The polarisation is averaged over about 0.1 eV.", "r²SCAN can choose the wrong magnetic order in a metal."], "caution": "Some of these results are doubtful; see the notes after them.", "values": {"magnetic_order": "ferromagnetic", "kind_of_order_is_decided_in_this_method": true, "net_moment_μB_per_formula_unit": 21.92, "magnetisation_T": 2.2, "site_moments_μB": {"Gd": 7.02, "In": -0.2, "N": -0.16}, "spin_polarisation_at_fermi_level_percent": 55, "list_of_orders": [{"order": "parallel spins", "energy_meV_per_magnetic_atom": 0}, {"order": "spins opposed in 1/4 of the Gd–Gd pairs at 3.45 Å and half of the bridged Gd–Gd pairs at 4.88 Å", "energy_meV_per_magnetic_atom": 7.2}, {"order": "spins opposed in 1/3 of the Gd–Gd pairs at 3.45 Å and 1/3 of the bridged Gd–Gd pairs at 4.88 Å", "energy_meV_per_magnetic_atom": 14.7}, {"order": "spins opposed in half of the Gd–Gd pairs at 3.45 Å and all of the bridged Gd–Gd pairs at 4.88 Å", "energy_meV_per_magnetic_atom": 22}]}, "structure": {"cell": {"a": 4.876}, "sites": [["Gd", "3c", 0, 0.5, 0.5], ["In", "1a", 0, 0, 0], ["N", "1b", 0.5, 0.5, 0.5]], "relaxed_in": "r²SCAN", "starting_structure": "a measured one from the Crystallography Open Database"}, "ground_state": {"method": "r²SCAN", "program": "dft", "energy_above_hull_meV_per_atom": 0}, "notes_on_the_results": {"notes": ["By their coarse meshes of k-points, the list's energies can be several meV off.", "The pairs that N bridges at over 140° are Gd–N–Gd at 4.88 Å (180°).", "This is the lowest state found from six collinear starts. The list's distances and energies, per Gd, are from rougher runs with fewer k-points, on the structure relaxed from parallel spins. With the two compared states relaxed and with the full k-points, the best other state of short period lies 14.5 meV per Gd higher. An order that turns over less often, as with two layers up and two down, lies closer to parallel spins, at +7.0 meV per Gd with the full k-points, but isn't counted as the best other state. The list leaves out further states, from +23 up."]}}